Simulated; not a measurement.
{"formula": "Pd5CdAl4", "space_group": "P4/mmm", "property": "orbital make-up of the electronic states", "method": {"name": "r²SCAN, with Löwdin's projections of the states", "program": "our DFT code", "known_error": "In our tests on 61 crystals, our DFT code and VASP agreed within 0.05 eV on a centre and 1 point on a share nine times in ten, but another choice of orbitals often changes a share by 10 to 60% of itself, and typically moves a centre by 0.1 eV, or by 0.3 for an early metal's d and 0.7 for a metal's p."}, "notes": ["Our DFT code projects the states on free atoms' orbitals, made orthogonal by Löwdin's method, and our own script averages over energy, so counts and shares are approximate.", "A shell's centre is the mean energy of the middle 80% of its filled states, over all its element's atoms, and its marks are the means around their 10% and 90% points. Its count includes its share of the bonds, so a formally empty shell has one too.", "In our tests against measurement (in arXiv:1505.05245 and arXiv:2007.11150), r²SCAN put the d states of Zn and Cd 1.6 to 3.2 eV too high.", "Energies are from the Fermi level, and states are counted down to −12 eV, or −17 for Cd 4d and Al 3p. A shell may have gaps between its marks, so its centre is a mean and needn't be a level. Weight in a distant band can pull a mark far out, and the centre too.", "Densities of states are of both spins, and are converged to about 5%, except beside narrow peaks and in dips. Those at the Fermi level are averaged over about 0.1 eV, so beside a steep edge they take in its tail.", "The rest of the states lies in shells that aren't named, such as most elements' outer s, or in no orbital, as between the atoms. Most metals' empty p shells aren't projected on, so their neighbours' counts and shares take in part of that weight."], "structure": {"cell": {"a": 3.04, "c": 15.976}, "sites": [["Pd", "1a", 0, 0, 0], ["Pd", "2g", 0, 0, 0.1915], ["Pd", "2g", 0, 0, 0.3784], ["Cd", "1d", 0.5, 0.5, 0.5], ["Al", "2h", 0.5, 0.5, 0.0961], ["Al", "2h", 0.5, 0.5, 0.2895]], "relaxed_in": "r²SCAN", "starting_structure": "a calculated one from the Alexandria database"}, "values": {"filled_shells": {"Pd 4d": {"electrons_per_atom": 9.4, "centre_eV": -3.9, "lower_mark_eV": -5.8, "upper_mark_eV": -2.2}, "Cd 4d": {"electrons_per_atom": 10.0, "centre_eV": -9.26, "lower_mark_eV": -9.7, "upper_mark_eV": -8.7}, "Al 3p": {"electrons_per_atom": 2.2, "centre_eV": -4.26, "lower_mark_eV": -7.9, "upper_mark_eV": -0.7}}, "states_at_the_fermi_level_per_eV_per_atom": 0.31, "mean_states_per_eV_per_atom_in_ranges_from_the_fermi_level": {"−1.5 to 0 eV": 0.36, "−0.3 to 0 eV": 0.34, "0 to 0.3 eV": 0.3, "0 to 1.5 eV": 0.25}, "shares_at_the_fermi_level_percent": {"Al 3p": 40, "Pd 4d": 33, "the rest": 28}, "states_at_the_fermi_level_per_eV_per_atom_of_its_element": {"Pd 4d": 0.2, "Cd 4d": 0.007, "Al 3p": 0.31}}, "ground_state": {"method": "r²SCAN", "program": "our DFT code", "energy_above_hull_meV_per_atom": 18, "magnetic_order": "none"}, "notes_on_the_results": {"notes": ["Within 1.5 eV of the Fermi level the density of states, per eV and atom and averaged over about 0.1 eV, is highest (0.42) at −0.90 eV. It stays above half of that from −1.53 to +1.28 eV, which reaches beyond those 1.5 eV. Within 1.5 eV of the Fermi level it is lowest (0.18) at the upper end of that range."]}, "run_times": {"this_property": ["Our DFT code, r²SCAN single point with density of states (10 atoms, 432 k-points, 2,420-point k-mesh for the density of states): 14 s on 16 vCPUs (AMD EPYC)."]}}